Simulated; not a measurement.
{"series": "Selective deposition: a molecule's loss from a layer of OctPO₃H₂ [octylphosphonic acid] on amorphous SiO₂ with 4.1 OH per nm², by each co-reactant", "what_changes": "the co-reactant", "about": "These values are gathered from the members' own records, and the series may have further members that aren't given here. A pair of members is compared in the methods that have both. The methods disagree on it if two put it in opposite orders, each by more than any stated margin, and it's otherwise too close to tell if one is within that margin. Signs are counted likewise. A percentage is null where the mean size is within the margin. Agreement between methods doesn't show that they're right.", "quantities": [{"quantity": "the energy of the fastest reaction's top, from the reactants, in eV", "methods_and_checks": ["Each member is the first loss from one small, full layer, of a molecule from its better-held half (or of the nearest pairs, for a disulfide). A molecule's going back as it came is left out of the losses by heat. Which sorts were searched depends on what lies near those molecules, such as a proton of the face's, so a difference between members may be their packings' doing. A lower path, or another reaction altogether, may exist. Plane-wave PAW DFT on slabs in the DFT code. Learned potentials proposed the structures, r²SCAN+rVV10 converged them, and any other method is a single point on those. Energies have no zero-point terms. The fastest of the searched reactions is taken for each member, by transition-state theory at 250 °C and 10 Pa, so its sort can change along the series. No rate can exceed the gas's collisions with a site. A star marks what is bound to the surface, and an amorphous face is one small patch, whose sites may not be typical. A product can fall back until its by-product leaves, or until a further step uses it up, which is assumed to take a second. An H atom that splits off an arriving molecule on a metal is assumed not to return. This method's transition states missed our check against measurements: r²SCAN+rVV10 put 18 of 19, mostly of small molecules on silicon and metals, lower against the gas than experiments do, and was off by 0.38 eV on average (76% of their mean size, or 3.7 decades in a rate at 250 °C), and rev-vdW-DF2 by 0.30 eV (59%). A second check judged r²SCAN+rVV10's mean errors by pass marks that we fixed beforehand. Its measurements are mostly of small molecules, and its desorptions mostly of weakly bound ones, near 200 K. The 55 free-energy barriers to desorption from metals were 22% off, mostly too high, which passes, but is no better than guessing one value for all (rev-vdW-DF2 was 30% off, mostly too low, and misses). Without Au and Ag r²SCAN+rVV10's error is 32%, which would miss. The 31 on bare oxides and graphite were 18% off, which passes (rev-vdW-DF2 was 29% off, and misses). The 20 prefactors of desorption were 1.5 decades off, mostly too high, which only just passes, but is no better than guessing one value for all. The 16 free-energy barriers to a first reaction on metals were 26% off, mostly too low, which misses (rev-vdW-DF2 was 26% off, mostly too low, and misses). The 14 free-energy barriers to a layer's decomposition on metals were 51% off, mostly too high, which misses, and is no better than guessing one value for all (rev-vdW-DF2 was 50% off, and misses). The worst was four times too high, in a perfect layer that left its fragments no free site, and 3 more layers gave no value. The 10 chances that a precursor reacts at a collision were 4.2 decades off, too high in 8, which misses, and is no better than guessing one value for all (rev-vdW-DF2 was 4.0 decades off, too high in 8, and misses). About half of those references are our estimates from the dose that saturates a face, whereas the calculation is for its best site. The 12 chances that H₂ or CH₄ reacts at a collision with a metal were 1.6 decades off, too high in 12, which passes (rev-vdW-DF2 was 1.0 decades off, too high in 10, and passes). The 43 full layers' densities were 27% off, which misses. On metals the outcome was right for 42 of 43 molecules that react on heating, and 18 of 27 that leave whole, which misses. Another 5 of its slowest cases hadn't ended. No rate was checked for a precursor of Mo, Ru or Hf, on a native oxide, or for any precursor on a layer. These are calculated steps on ideal slabs, and no forecast of whether or where a film grows, even where the methods agree. A rule that we built on such steps called 22 of 50 published cases of selective deposition rightly (44%), where always saying “no selectivity” gets 25."], "members": [{"member": "H₂ [hydrogen]", "note": "C₈H₁₈O₃P* + H₂ → OctPO₃H₂ + H*. In r²SCAN+rVV10 its products lie 1.05 eV above that top, which can matter more to its rate. The layer is crowded, in that its weakest molecule gains 0.4 eV less than a lone one in r²SCAN+rVV10. Any one molecule's loss can relieve that, so a fast loss may only thin the layer.", "r²SCAN+rVV10": 1.4, "rev-vdW-DF2": 1.18, "optB88-vdW": 1.26, "HSE06-D3(BJ)": 1.27, "ωB97M-V": 1.57}, {"member": "H₂O [water]", "note": "C₈H₁₈O₃P* + H₂O → OctPO₃H₂ + OH*. One of its bonds parts where no saddle was located, so its saddle is that of another stage. In r²SCAN+rVV10 its products lie 1.40 eV above that top, which can matter more to its rate. The layer is crowded, in that its weakest molecule gains 0.4 eV less than a lone one in r²SCAN+rVV10. Any one molecule's loss can relieve that, so a fast loss may only thin the layer.", "r²SCAN+rVV10": -0.34, "rev-vdW-DF2": -0.3, "optB88-vdW": -0.36, "HSE06-D3(BJ)": -0.23, "ωB97M-V": -0.36}], "agreement": {"margin": 0.03, "all methods": {"on_each_member's_sign": {"agree": 2, "disagree": 0}, "on_each_pair's_order": {"agree": 1, "disagree": 0}}, "rev-vdW-DF2 against r²SCAN+rVV10": {"on_each_member's_sign": {"agree": 2, "disagree": 0}, "on_each_pair's_order": {"agree": 1, "disagree": 0}, "mean_difference": -0.09, "mean_absolute_difference_as_percent_of_the_mean_size": 14.9, "mean_absolute_difference_in_changes_between_members_as_percent_of_their_mean_size": 14.9}, "optB88-vdW against r²SCAN+rVV10": {"on_each_member's_sign": {"agree": 2, "disagree": 0}, "on_each_pair's_order": {"agree": 1, "disagree": 0}, "mean_difference": -0.08, "mean_absolute_difference_as_percent_of_the_mean_size": 9.2, "mean_absolute_difference_in_changes_between_members_as_percent_of_their_mean_size": 6.9}, "HSE06-D3(BJ) against r²SCAN+rVV10": {"on_each_member's_sign": {"agree": 2, "disagree": 0}, "on_each_pair's_order": {"agree": 1, "disagree": 0}, "mean_difference": -0.01, "mean_absolute_difference_as_percent_of_the_mean_size": 13.8, "mean_absolute_difference_in_changes_between_members_as_percent_of_their_mean_size": 13.8}, "ωB97M-V against r²SCAN+rVV10": {"on_each_member's_sign": {"agree": 2, "disagree": 0}, "on_each_pair's_order": {"agree": 1, "disagree": 0}, "mean_difference": 0.075, "mean_absolute_difference_as_percent_of_the_mean_size": 10.9, "mean_absolute_difference_in_changes_between_members_as_percent_of_their_mean_size": 10.9}}}, {"quantity": "the fastest reaction's barrier from the bound molecule, in eV", "methods_and_checks": ["Each member is the first loss from one small, full layer, of a molecule from its better-held half (or of the nearest pairs, for a disulfide). A molecule's going back as it came is left out of the losses by heat. Which sorts were searched depends on what lies near those molecules, such as a proton of the face's, so a difference between members may be their packings' doing. A lower path, or another reaction altogether, may exist. Plane-wave PAW DFT on slabs in the DFT code. Learned potentials proposed the structures, r²SCAN+rVV10 converged them, and any other method is a single point on those. Energies have no zero-point terms. The fastest of the searched reactions is taken for each member, by transition-state theory at 250 °C and 10 Pa, so its sort can change along the series. No rate can exceed the gas's collisions with a site. A star marks what is bound to the surface, and an amorphous face is one small patch, whose sites may not be typical. A product can fall back until its by-product leaves, or until a further step uses it up, which is assumed to take a second. An H atom that splits off an arriving molecule on a metal is assumed not to return. This method's transition states missed our check against measurements: r²SCAN+rVV10 put 18 of 19, mostly of small molecules on silicon and metals, lower against the gas than experiments do, and was off by 0.38 eV on average (76% of their mean size, or 3.7 decades in a rate at 250 °C), and rev-vdW-DF2 by 0.30 eV (59%). A second check judged r²SCAN+rVV10's mean errors by pass marks that we fixed beforehand. Its measurements are mostly of small molecules, and its desorptions mostly of weakly bound ones, near 200 K. The 55 free-energy barriers to desorption from metals were 22% off, mostly too high, which passes, but is no better than guessing one value for all (rev-vdW-DF2 was 30% off, mostly too low, and misses). Without Au and Ag r²SCAN+rVV10's error is 32%, which would miss. The 31 on bare oxides and graphite were 18% off, which passes (rev-vdW-DF2 was 29% off, and misses). The 20 prefactors of desorption were 1.5 decades off, mostly too high, which only just passes, but is no better than guessing one value for all. The 16 free-energy barriers to a first reaction on metals were 26% off, mostly too low, which misses (rev-vdW-DF2 was 26% off, mostly too low, and misses). The 14 free-energy barriers to a layer's decomposition on metals were 51% off, mostly too high, which misses, and is no better than guessing one value for all (rev-vdW-DF2 was 50% off, and misses). The worst was four times too high, in a perfect layer that left its fragments no free site, and 3 more layers gave no value. The 10 chances that a precursor reacts at a collision were 4.2 decades off, too high in 8, which misses, and is no better than guessing one value for all (rev-vdW-DF2 was 4.0 decades off, too high in 8, and misses). About half of those references are our estimates from the dose that saturates a face, whereas the calculation is for its best site. The 12 chances that H₂ or CH₄ reacts at a collision with a metal were 1.6 decades off, too high in 12, which passes (rev-vdW-DF2 was 1.0 decades off, too high in 10, and passes). The 43 full layers' densities were 27% off, which misses. On metals the outcome was right for 42 of 43 molecules that react on heating, and 18 of 27 that leave whole, which misses. Another 5 of its slowest cases hadn't ended. No rate was checked for a precursor of Mo, Ru or Hf, on a native oxide, or for any precursor on a layer. These are calculated steps on ideal slabs, and no forecast of whether or where a film grows, even where the methods agree. A rule that we built on such steps called 22 of 50 published cases of selective deposition rightly (44%), where always saying “no selectivity” gets 25."], "members": [{"member": "H₂ [hydrogen]", "note": "C₈H₁₈O₃P* + H₂ → OctPO₃H₂ + H*. In r²SCAN+rVV10 its products lie 1.05 eV above that top, which can matter more to its rate. The layer is crowded, in that its weakest molecule gains 0.4 eV less than a lone one in r²SCAN+rVV10. Any one molecule's loss can relieve that, so a fast loss may only thin the layer.", "r²SCAN+rVV10": 1.53, "rev-vdW-DF2": 1.34, "optB88-vdW": 1.46, "HSE06-D3(BJ)": 1.44, "ωB97M-V": 1.74}, {"member": "H₂O [water]", "note": "C₈H₁₈O₃P* + H₂O → OctPO₃H₂ + OH*. One of its bonds parts where no saddle was located, so its saddle is that of another stage. In r²SCAN+rVV10 its products lie 1.40 eV above that top, which can matter more to its rate. The layer is crowded, in that its weakest molecule gains 0.4 eV less than a lone one in r²SCAN+rVV10. Any one molecule's loss can relieve that, so a fast loss may only thin the layer.", "r²SCAN+rVV10": 0.7, "rev-vdW-DF2": 0.63, "optB88-vdW": 0.63, "HSE06-D3(BJ)": 0.69, "ωB97M-V": 0.65}], "agreement": {"margin": 0.03, "all methods": {"on_each_member's_sign": {"agree": 2, "disagree": 0}, "on_each_pair's_order": {"agree": 1, "disagree": 0}}, "rev-vdW-DF2 against r²SCAN+rVV10": {"on_each_member's_sign": {"agree": 2, "disagree": 0}, "on_each_pair's_order": {"agree": 1, "disagree": 0}, "mean_difference": -0.13, "mean_absolute_difference_as_percent_of_the_mean_size": 11.7, "mean_absolute_difference_in_changes_between_members_as_percent_of_their_mean_size": 14.5}, "optB88-vdW against r²SCAN+rVV10": {"on_each_member's_sign": {"agree": 2, "disagree": 0}, "on_each_pair's_order": {"agree": 1, "disagree": 0}, "mean_difference": -0.07, "mean_absolute_difference_as_percent_of_the_mean_size": 6.3, "mean_absolute_difference_in_changes_between_members_as_percent_of_their_mean_size": 0.0}, "HSE06-D3(BJ) against r²SCAN+rVV10": {"on_each_member's_sign": {"agree": 2, "disagree": 0}, "on_each_pair's_order": {"agree": 1, "disagree": 0}, "mean_difference": -0.05, "mean_absolute_difference_as_percent_of_the_mean_size": 4.5, "mean_absolute_difference_in_changes_between_members_as_percent_of_their_mean_size": 9.6}, "ωB97M-V against r²SCAN+rVV10": {"on_each_member's_sign": {"agree": 2, "disagree": 0}, "on_each_pair's_order": {"agree": 1, "disagree": 0}, "mean_difference": 0.08, "mean_absolute_difference_as_percent_of_the_mean_size": 11.7, "mean_absolute_difference_in_changes_between_members_as_percent_of_their_mean_size": 31.3}}}, {"quantity": "the fastest reaction's effective free-energy barrier G at 250 °C and 10 Pa, in eV, such that its rate for a site is (kT/h) exp(−G/kT)", "methods_and_checks": ["Each member is the first loss from one small, full layer, of a molecule from its better-held half (or of the nearest pairs, for a disulfide). A molecule's going back as it came is left out of the losses by heat. Which sorts were searched depends on what lies near those molecules, such as a proton of the face's, so a difference between members may be their packings' doing. A lower path, or another reaction altogether, may exist. Plane-wave PAW DFT on slabs in the DFT code. Learned potentials proposed the structures, r²SCAN+rVV10 converged them, and any other method is a single point on those. Energies have no zero-point terms. The fastest of the searched reactions is taken for each member, by transition-state theory at 250 °C and 10 Pa, so its sort can change along the series. No rate can exceed the gas's collisions with a site. A star marks what is bound to the surface, and an amorphous face is one small patch, whose sites may not be typical. A product can fall back until its by-product leaves, or until a further step uses it up, which is assumed to take a second. An H atom that splits off an arriving molecule on a metal is assumed not to return. This method's transition states missed our check against measurements: r²SCAN+rVV10 put 18 of 19, mostly of small molecules on silicon and metals, lower against the gas than experiments do, and was off by 0.38 eV on average (76% of their mean size, or 3.7 decades in a rate at 250 °C), and rev-vdW-DF2 by 0.30 eV (59%). A second check judged r²SCAN+rVV10's mean errors by pass marks that we fixed beforehand. Its measurements are mostly of small molecules, and its desorptions mostly of weakly bound ones, near 200 K. The 55 free-energy barriers to desorption from metals were 22% off, mostly too high, which passes, but is no better than guessing one value for all (rev-vdW-DF2 was 30% off, mostly too low, and misses). Without Au and Ag r²SCAN+rVV10's error is 32%, which would miss. The 31 on bare oxides and graphite were 18% off, which passes (rev-vdW-DF2 was 29% off, and misses). The 20 prefactors of desorption were 1.5 decades off, mostly too high, which only just passes, but is no better than guessing one value for all. The 16 free-energy barriers to a first reaction on metals were 26% off, mostly too low, which misses (rev-vdW-DF2 was 26% off, mostly too low, and misses). The 14 free-energy barriers to a layer's decomposition on metals were 51% off, mostly too high, which misses, and is no better than guessing one value for all (rev-vdW-DF2 was 50% off, and misses). The worst was four times too high, in a perfect layer that left its fragments no free site, and 3 more layers gave no value. The 10 chances that a precursor reacts at a collision were 4.2 decades off, too high in 8, which misses, and is no better than guessing one value for all (rev-vdW-DF2 was 4.0 decades off, too high in 8, and misses). About half of those references are our estimates from the dose that saturates a face, whereas the calculation is for its best site. The 12 chances that H₂ or CH₄ reacts at a collision with a metal were 1.6 decades off, too high in 12, which passes (rev-vdW-DF2 was 1.0 decades off, too high in 10, and passes). The 43 full layers' densities were 27% off, which misses. On metals the outcome was right for 42 of 43 molecules that react on heating, and 18 of 27 that leave whole, which misses. Another 5 of its slowest cases hadn't ended. No rate was checked for a precursor of Mo, Ru or Hf, on a native oxide, or for any precursor on a layer. These are calculated steps on ideal slabs, and no forecast of whether or where a film grows, even where the methods agree. A rule that we built on such steps called 22 of 50 published cases of selective deposition rightly (44%), where always saying “no selectivity” gets 25."], "members": [{"member": "H₂ [hydrogen]", "note": "C₈H₁₈O₃P* + H₂ → OctPO₃H₂ + H*. In r²SCAN+rVV10 its products lie 1.05 eV above that top, which can matter more to its rate. In r²SCAN+rVV10 that rate is 10^-12.0 s⁻¹. The layer is crowded, in that its weakest molecule gains 0.4 eV less than a lone one in r²SCAN+rVV10. Any one molecule's loss can relieve that, so a fast loss may only thin the layer.", "r²SCAN+rVV10": 2.6, "rev-vdW-DF2": 2.27, "optB88-vdW": 2.67, "HSE06-D3(BJ)": 2.39, "ωB97M-V": 2.72}, {"member": "H₂O [water]", "note": "C₈H₁₈O₃P* + H₂O → OctPO₃H₂ + OH*. One of its bonds parts where no saddle was located, so its saddle is that of another stage. In r²SCAN+rVV10 its products lie 1.40 eV above that top, which can matter more to its rate. In r²SCAN+rVV10 that rate is 10^0.6 s⁻¹. The layer is crowded, in that its weakest molecule gains 0.4 eV less than a lone one in r²SCAN+rVV10. Any one molecule's loss can relieve that, so a fast loss may only thin the layer.", "r²SCAN+rVV10": 1.29, "rev-vdW-DF2": 1.04, "optB88-vdW": 1.4, "HSE06-D3(BJ)": 1.27, "ωB97M-V": 1.42}], "agreement": {"margin": 0.05, "all methods": {"on_each_member's_sign": {"agree": 2, "disagree": 0}, "on_each_pair's_order": {"agree": 1, "disagree": 0}}, "rev-vdW-DF2 against r²SCAN+rVV10": {"on_each_member's_sign": {"agree": 2, "disagree": 0}, "on_each_pair's_order": {"agree": 1, "disagree": 0}, "mean_difference": -0.29, "mean_absolute_difference_as_percent_of_the_mean_size": 14.9, "mean_absolute_difference_in_changes_between_members_as_percent_of_their_mean_size": 6.1}, "optB88-vdW against r²SCAN+rVV10": {"on_each_member's_sign": {"agree": 2, "disagree": 0}, "on_each_pair's_order": {"agree": 1, "disagree": 0}, "mean_difference": 0.09, "mean_absolute_difference_as_percent_of_the_mean_size": 4.6, "mean_absolute_difference_in_changes_between_members_as_percent_of_their_mean_size": 3.1}, "HSE06-D3(BJ) against r²SCAN+rVV10": {"on_each_member's_sign": {"agree": 2, "disagree": 0}, "on_each_pair's_order": {"agree": 1, "disagree": 0}, "mean_difference": -0.115, "mean_absolute_difference_as_percent_of_the_mean_size": 5.9, "mean_absolute_difference_in_changes_between_members_as_percent_of_their_mean_size": 14.5}, "ωB97M-V against r²SCAN+rVV10": {"on_each_member's_sign": {"agree": 2, "disagree": 0}, "on_each_pair's_order": {"agree": 1, "disagree": 0}, "mean_difference": 0.125, "mean_absolute_difference_as_percent_of_the_mean_size": 6.4, "mean_absolute_difference_in_changes_between_members_as_percent_of_their_mean_size": 0.8}}}]}